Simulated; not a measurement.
{"formula": "Mg2ZnS3", "space_group": "Cc", "property": "point defect", "of": {"defect": "Zn on S's site", "site": ["S", "4a", 0.3816, 0.0777, 0.1346]}, "method": {"name": "DD-RSH-CAM supercell at one k-point, with the atoms held where r²SCAN left them after a search in PBEsol, and corrected for its size", "program": "VASP 6.6.1, with our DFT code for the band gap and the permittivities, and pydefect 0.10.1 for the correction"}, "notes": ["Charges from +4 to −4 were calculated, in a supercell of 48 atoms whose images lie 10.4 Å apart. There, at one mean-value k-point, away from Γ, VASP relaxed 35 defect structures with PBEsol, and then, with r²SCAN, the best at each charge that the defect held. A relaxation stops, often at its first step in the second functional, once it is predicted to gain under 4 meV more in the first or 8 meV in the second, and that gain is counted. One that runs out of steps may have up to 50 meV left. The size correction (after Kumagai and Oba) uses a static permittivity of 7.0. Of three sites it is on the one that is lowest at a charge of −4, by 0.57 and 1.10 eV in PBEsol. Its other charges were started only there, and on another site its levels may differ.", "Only the nearest neighbours are listed, so longer bonds may be left out.", "The remaining notes are on the crystal's structure and ground state.", "The gap in r²SCAN is typically 20 to 30% too narrow, by our tests."], "caution": "Some of these results are doubtful; see the notes after them.", "values": {"host_band_gap_eV": 5.05, "stable_charges": [4, 2, 1, 0, -1, -2], "further_charges_may_be_stable": true, "transition_levels": [{"charges": "+4/+2", "above_valence_band_eV": 1.28, "below_conduction_band_eV": 3.77}, {"charges": "+2/+1", "above_valence_band_eV": 2.95, "below_conduction_band_eV": 2.1}, {"charges": "+1/0", "above_valence_band_eV": 3.25, "below_conduction_band_eV": 1.8}, {"charges": "0/-1", "above_valence_band_eV": 4.26, "below_conduction_band_eV": 0.79}, {"charges": "-1/-2", "above_valence_band_eV": 5.0, "below_conduction_band_eV": 0.05}]}, "structure": {"cell": {"a": 6.821, "b": 11.833, "c": 6.811, "beta": 109.32}, "sites": [["Mg", "4a", 0, 0.0836, 0], ["Mg", "4a", 0.001, 0.2529, 0.5003], ["Zn", "4a", 0.0017, 0.4187, 0.0016], ["S", "4a", 0.3662, 0.4156, 0.1202], ["S", "4a", 0.3795, 0.2439, 0.6211], ["S", "4a", 0.3816, 0.0777, 0.1346]], "relaxed_in": "r²SCAN", "starting_structure": "a calculated one from the Alexandria database"}, "ground_state": {"method": "r²SCAN", "program": "our DFT code", "energy_above_hull_meV_per_atom": 31, "magnetic_order": "none"}, "notes_on_the_results": {"notes": ["VASP then ran DD-RSH-CAM on eight of the defect's structures and on the perfect cell, with the atoms held. Those are the states that were stable in r²SCAN or might become so, and the hybrid hasn't tested any other charge. The valence-band top is the perfect cell's highest level, moved by r²SCAN's step from its k-point to the true top, and the gap of 5.0 eV is DD-RSH-CAM's by our DFT code. DD-RSH-CAM's share of exact exchange falls from 100% at short range to 24% at long range, which is the inverse of the crystal's electronic permittivity, and is half way between at 0.4 Å.", "As the Fermi level rises through the gap, the defect's charge goes from +4 to +2, then +1, then 0, then −1, then −2. (+4/+2) lies 1.28 eV above the valence-band top and 3.77 eV below the conduction-band bottom. It takes more than one electron at once, but there the charge +3 lies 0.00 eV higher, so near that a negative U isn't shown. (+2/+1) lies 2.95 eV above the valence-band top and 2.10 eV below the conduction-band bottom. (+1/0) lies 3.25 eV above the valence-band top and 1.80 eV below the conduction-band bottom. (0/−1) lies 4.26 eV above the valence-band top and 0.79 eV below the conduction-band bottom. (−1/−2) lies 5.00 eV above the valence-band top and 0.05 eV below the conduction-band bottom.", "Counting from the valence-band top, the study from r²SCAN's energies, in HSE06's gap of 4.1 eV, has (+4/+2) at 0.60 eV; (+2/+1) at 2.14 eV; (+1/0) at 2.50 eV; (0/−1) at 3.53 eV. That puts (+4/+2) 3.49 eV, (+2/+1) 1.95 eV, (+1/0) 1.59 eV and (0/−1) 0.57 eV below HSE06's conduction-band bottom.", "At a charge of −2, it has 2 Zn at 2.29 Å and 2 Mg at 2.54 to 2.57 Å, where S had 2 Zn at 2.35 Å and 2 Mg at 2.45 Å, and lies 0.3 Å off the site. At a charge of −1, with one unpaired electron and 67% of the atoms' spin on two Zn and one Mg, it has 2 Zn at 2.32 to 2.35 Å and 2 Mg at 2.60 to 2.64 Å, where S had 2 Zn at 2.35 Å and 2 Mg at 2.45 Å, and lies 0.4 Å off the site, and one Zn atom has moved 0.7 Å off its site. At a charge of 0, it has 2 Zn at 2.35 Å and 2 Mg at 2.73 to 2.76 Å, where S had 2 Zn at 2.35 Å and 2 Mg at 2.45 Å, and lies 0.4 Å off the site. At a charge of +1, with one unpaired electron and 71% of the atoms' spin on three Zn, it has 2 Zn at 2.47 Å and 2 Mg at 2.96 to 2.99 Å, where S had 2 Zn at 2.35 Å and 2 Mg at 2.45 Å, and lies 0.4 Å off the site. At a charge of +2, it has 2 Zn at 2.64 to 2.69 Å, 3 S at 2.75 to 2.89 Å and 1 Mg at 2.80 Å, where S had 2 Zn at 2.35 Å and 2 Mg at 2.45 Å (of which 1 Mg is now 4.20 Å away), and lies 1.4 Å off the site.", "That near the conduction-band bottom, and at so high a charge, (−1/−2) may not lie in the gap at all, given the error of the correction for the cell's size."], "on_the_method": {"known_error": "This sort of defect wasn't checked systematically, but donors' levels deeper than 0.1 eV were 0.4 eV from measured ones on average, and anion vacancies' 0.2 eV."}}, "run_times": {"this_property": ["Our DFT code, r²SCAN DFPT permittivity and Born charges with their ground state (12 atoms, 36 k-points, further k-points of its own for the field's response): 20 s on 16 vCPUs (AMD EPYC).", "Our DFT code, RPA@r²SCAN dielectric matrix at one q-point with its ground state (12 atoms, 3 k-points, 1,082 empty bands, 150 eV screening cutoff): 29 s on 16 vCPUs (AMD EPYC).", "Our DFT code, DD-RSH-CAM single point (12 atoms, 3×3×3 k-mesh): 61 s on 16 vCPUs (Intel Xeon).", "Our DFT code, DD-RSH-CAM's screened stand-in single point with band energies (12 atoms, 3×3×3 k-mesh, bands at 2 k-points): 72 s on 16 vCPUs (AMD EPYC).", "Our DFT code, r²SCAN single point (12 atoms, 36 k-points): 10 s on 4 vCPUs (Intel Xeon Platinum 8488C).", "Our DFT code, HSE06 single point with band energies (12 atoms, 3×3×3 k-mesh, bands at 2 k-points): 57 s on 16 vCPUs (AMD EPYC).", "Our DFT code, r²SCAN single point with band energies (12 atoms, 80 k-points, bands at 4 k-points): 16 s on 4 vCPUs (Intel Xeon 6975P-C).", "Our DFT code, r²SCAN DFPT Γ-point phonons, permittivity and Born charges with their ground state (12 atoms, 36 k-points, further k-points of its own for the field's response): 44 s on 16 vCPUs (AMD EPYC).", "pydefect, finite-size charge corrections, 45 runs: 2 to 4 s each on 4 vCPUs, summing to 2.1 min.", "Its runs, timed or not, include those on the perfect crystal, and the semilocal search for the defect's structures."]}}